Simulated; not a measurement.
{"what": "The least recoil energy that knocks TiO off a surface, as in sputtering and in the ion step of plasma atomic layer etching", "surface": "bare TiN(100), then modified (N replaced by O: 2 in the cell, or 2.8 per nm²)", "kick": "It's given to the group TiO, led by its Ti, with ligands that it shared with its neighbours, along the outward normal. All its atoms get the same velocity, whereas a real collision usually hits one. Of a recoil of the Ti alone, only 75% would be the motion of the group as a whole, so its threshold could be quite different.", "series": "Other records change the material, its ending, the modifier, its coverage, the kicked atoms or the angle.", "method": "Born–Oppenheimer molecular dynamics in plane-wave PAW DFT, with r²SCAN in VASP, a cutoff of 400 eV and no dipole correction. It has a shifted 2×2 mesh, Gaussian smearing of 0.2 eV, whose free energy it follows, and the PAW files N, O and Ti_pv.", "search": "The kicked atoms are given one common velocity, and the rest start still, at 0 K. Velocity Verlet moves them on VASP's forces, with no thermostat and a time step that keeps each move under about 0.1 Å. As bonds stretch, the electrons are solved again from spin-polarised starts, and a lower state is taken. A trial near the threshold then goes back to about where that state became the lower. The energy that it still gains is added to the outward motion of the kicked atoms and their ligands. A trial ends once the leading atom has turned back, or has come clear, with whatever it carries, by 2.5 Å more than the covalent radii's sum and at least 4 Å, or by 0.8 Å less once it's over the whole slab and pulled by under 0.2 eV/Å. One that does neither in 1.6 ps or 700 steps, or that nears the slab's next image, counts as not leaving. One that is clear counts as leaving if it has energy to spare. That is its kinetic energy along the normal, less the binding that remains and the numerical drift of the total energy, of which a hot molecule, or one with atoms that weren't kicked, is charged only its rise's share. The binding comes from the slab and the fragment calculated apart, each neutral and as it stands. Kicks are tried until one that takes it off and one that doesn't lie within 6%. That assumes that a stronger kick never does less, which can fail where the atom runs into others or can take them with it. Where that seemed likely, a weaker kick was tried too.", "limits": "This is one site and one direction, and counts only the first flight. What leaves is taken to be neutral, and the electrons stay in their lowest state that was found. Their total spin is free to change, which a real flight may be too quick for, and would then cost more. There are no vibrations, which would spread the threshold, and no spin–orbit coupling, which would lower it for a heavy open-shell atom. It isn't the ion energy at which sputtering begins, since an ion passes on only part of its energy, and that has to be turned outwards.", "check_against_measurements": "Three thresholds in r²SCAN were checked against electron-beam damage. A threshold's largest part is the energy to free an atom, which was checked by 24 elements' cohesive energies, without zero-point or spin–orbit terms. In r²SCAN those are a mean of 0.36 eV (6%) off, and the differences between elements 0.51 eV (25%), of which 94% have the right sign. The three thresholds meet the marks that were set beforehand, and those differences miss theirs, of 20%. Neither check has a surface of this sort, so it's unchecked.", "slab": "Ti₃₂N₃₀O₂, over 71 Å². The slab was cut from the bulk crystal, with 4 atomic layers. The lowest 2 are held at the bulk's places. The modified layer is the lowest, in r²SCAN+rVV10 in our DFT code, of those that learned potentials proposed after 8,109 trial structures. A plasma leaves a layer that is less ordered, and often thicker. Its lattice is r²SCAN+rVV10's, from our DFT code. Its free atoms were relaxed in r²SCAN in VASP, to a largest force of 0.03 eV/Å.", "threshold_in_r²SCAN": {"eV": 10.6, "between_eV": [10.49, 11.07], "found": "where the spare energy vanishes, by interpolation", "the_Ti_leaves_just_above_it_as": "TiO", "ratio_to_the_frozen_removal_energy": 0.9}, "the_kicked_atoms": {"about": "In r²SCAN, before the kick. Bonds are judged by distance, up to 1.25 times the covalent radii's sum, but none is counted between a compound's cations, and only one for an H on a non-metal. Bader's charges scatter by about 0.1 e between like atoms.", "kicked_mass_Da": 63.9, "depth_of_the_Ti_under_the_highest_atom_Å": 0.22, "bonds_to_the_rest_Å": {"Ti–N": [2.02, 2.02, 2.03], "Ti–O": [2.19], "O–Ti": [2.18, 2.18, 2.26, 2.26]}, "bonds_within_the_group_Å": {"Ti–O": [2.19]}, "Bader_charges_e": {"the_kicked_Ti": 1.74, "the_whole_group": 0.32, "mean_of_the_atoms_that_hold_it": {"N": -1.76, "O": -1.42, "Ti": 1.74}}}, "frozen_removal_energy": {"about": "The energy to take the kicked atoms far away with every atom frozen, theirs and the slab's, as single points on the r²SCAN structure. The slab and the free atoms are each neutral, and each the lowest that a few starting spins led to. The other methods start from r²SCAN's electronic states, and only rVV10 has long-range dispersion. Nothing relaxes, so it's more than a desorption energy.", "eV": {"r²SCAN": 11.79, "r²SCAN+rVV10": 12.2, "PBEsol": 12.58, "RPBE": 10.2}, "the_methods": "agree that it costs energy", "spread_eV": 2.38, "spread_%_of_r²SCAN's": 20.2, "moments_in_r²SCAN_μB": {"free TiO": 2, "the slab that is left": 0.0}}, "trials_in_r²SCAN": [{"kick_eV": 10.49, "outcome": "TiO comes clear, but would fall back", "after_fs": 331, "steps_calculated": 132, "highest_rise_of_the_group's_centre_Å": 5.29, "kinetic_energy_along_the_normal_eV": 0.04, "binding_that_remains_eV": 0.24, "spare_eV": -0.14, "gained_by_changes_of_spin_state_eV": 0.01, "drift_of_the_total_energy_%_of_the_kick": -1.2}, {"kick_eV": 11.07, "outcome": "TiO leaves", "after_fs": 148, "steps_calculated": 65, "highest_rise_of_the_group's_centre_Å": 4.37, "kinetic_energy_along_the_normal_eV": 1.04, "binding_that_remains_eV": 0.24, "spare_eV": 0.78, "gained_by_changes_of_spin_state_eV": 0.01, "drift_of_the_total_energy_%_of_the_kick": 0.2}, {"kick_eV": 16.81, "outcome": "TiO leaves", "after_fs": 78, "steps_calculated": 49, "highest_rise_of_the_group's_centre_Å": 4.2, "kinetic_energy_along_the_normal_eV": 6.77, "binding_that_remains_eV": 0.19, "spare_eV": 6.57, "gained_by_changes_of_spin_state_eV": 0.26, "drift_of_the_total_energy_%_of_the_kick": 0.0}], "the_slowest_flight_that_left": {"about": "In r²SCAN, after the kick of 11.07 eV. The rise, the kinetic energy and the pull are along the normal, for the centre of mass of the kicked atoms with any ligands that hung on them, less any that have broken away. Their moment is that within the PAW spheres, which hold only part of it.", "columns": ["fs", "rise_Å", "kinetic_energy_eV", "the_cell's_potential_energy_eV", "pull_back_eV_per_Å", "moment_μB"], "rows": [[9.24, 0.52, 9.79, 1.26, 2.97, 0.77], [19.42, 1.05, 7.94, 2.96, 4.06, 1.13], [30.68, 1.56, 5.68, 4.74, 4.53, 1.35], [43.76, 2.05, 3.78, 5.97, 2.98, 1.22], [59.07, 2.52, 2.73, 7.27, 1.93, 1.22], [78.57, 3.03, 1.77, 8.36, 1.63, 1.46], [103.59, 3.56, 1.32, 8.25, 0.52, 1.12], [128.36, 4.02, 1.1, 8.64, 0.15, 1.09]], "hardest_pull_eV_per_Å": 4.59, "at_a_rise_of_Å": 1.39, "as_TiO_comes_clear": {"angle_from_the_normal_deg": 14, "kinetic_energy_of_its_sideways_motion_eV": 0.06, "kinetic_energy_of_its_rotation_and_vibration_eV": 0.36, "kinetic_energy_of_the_slab_eV": 0.68, "largest_move_of_an_atom_of_the_slab_Å": 0.23}}, "tests_of_the_method": {"The frozen removal energy in r²SCAN on a shifted 4×4 mesh": {"eV": 11.96, "difference_eV": 0.17, "difference_%": 1.4}}, "structure": {"about": "In Å, with atoms counted from 0.", "cell": [[8.449, 0.0, 0.0], [0.0, 8.449, 0.0], [0.0, 0.0, 20.4]], "symbols": ["Ti", "Ti", "Ti", "Ti", "Ti", "Ti", "Ti", "Ti", "N", "N", "N", "N", "N", "N", "N", "N", "Ti", "Ti", "Ti", "Ti", "Ti", "Ti", "Ti", "Ti", "N", "N", "N", "N", "N", "N", "N", "N", "Ti", "Ti", "Ti", "Ti", "Ti", "Ti", "Ti", "Ti", "N", "N", "N", "N", "N", "N", "Ti", "Ti", "Ti", "Ti", "Ti", "Ti", "Ti", "Ti", "N", "N", "N", "N", "N", "N", "N", "N", "O", "O"], "positions": [[2.112, 4.224, 2.0], [4.224, 6.336, 2.0], [2.112, 0.0, 2.0], [4.224, 2.112, 2.0], [6.336, 4.224, 2.0], [0.0, 6.336, 2.0], [6.336, 0.0, 2.0], [0.0, 2.112, 2.0], [4.224, 4.224, 2.0], [6.336, 6.336, 2.0], [4.224, 0.0, 2.0], [6.336, 2.112, 2.0], [0.0, 4.224, 2.0], [2.112, 6.336, 2.0], [0.0, 0.0, 2.0], [2.112, 2.112, 2.0], [4.224, 4.224, 4.112], [6.336, 6.336, 4.112], [4.224, 0.0, 4.112], [6.336, 2.112, 4.112], [0.0, 4.224, 4.112], [2.112, 6.336, 4.112], [0.0, 0.0, 4.112], [2.112, 2.112, 4.112], [6.336, 4.224, 4.112], [0.0, 6.336, 4.112], [6.336, 0.0, 4.112], [0.0, 2.112, 4.112], [2.112, 4.224, 4.112], [4.224, 6.336, 4.112], [2.112, 0.0, 4.112], [4.224, 2.112, 4.112], [6.344, 4.214, 6.312], [-0.008, 6.347, 6.312], [6.356, 0.019, 6.189], [-0.019, 2.092, 6.189], [2.098, 4.211, 6.241], [4.238, 6.351, 6.241], [2.102, 0.008, 6.312], [4.234, 2.104, 6.312], [0.004, 4.212, 6.263], [2.123, 6.326, 6.255], [-0.003, 0.003, 6.262], [2.101, 2.116, 6.262], [6.332, 6.348, 6.263], [4.237, -0.004, 6.263], [0.015, 4.33, 8.29], [2.122, 6.327, 8.286], [0.105, -0.105, 8.286], [2.22, 2.127, 8.29], [4.214, 4.235, 8.286], [6.322, 6.229, 8.29], [4.118, -0.015, 8.29], [6.23, 2.218, 8.285], [6.348, 4.218, 8.501], [4.246, 6.357, 8.45], [-0.012, 6.344, 8.502], [4.213, 4.236, 6.254], [2.105, 0.012, 8.502], [2.092, 4.203, 8.449], [4.231, 2.101, 8.501], [6.339, 2.109, 6.262], [-0.04, 2.076, 8.366], [6.372, 8.489, 8.366]], "held_atoms": [0, 1, 2, 3, 4, 5, 6, 7, 8, 9, 10, 11, 12, 13, 14, 15, 16, 17, 18, 19, 20, 21, 22, 23, 24, 25, 26, 27, 28, 29, 30, 31], "kicked_atoms": [48, 62], "direction_of_the_kick": [0, 0, 1], "moves_of_over_0.2_Å_by_the_end_of_the_trial_at_11.07_eV": {"Ti 48": [0.47, 0.92, 4.67], "Ti 52": [0.12, -0.18, 0.1], "N 55": [-0.03, -0.07, 0.2], "O 62": [-0.81, -1.27, 3.46]}}, "run_times": ["r²SCAN relaxation in VASP (64 atoms): 721 s on 32 vCPUs (AMD EPYC).", "single point in VASP (r²SCAN), 7 runs (62 to 64 atoms): 146 to 775 s each on 32 vCPUs (AMD EPYC, Intel Xeon).", "single points of a free atom or molecule in VASP, in several spin states (r²SCAN), 4 runs (2 atoms): 179 to 301 s each on 16 vCPUs (AMD EPYC, Intel Xeon).", "a leg of a r²SCAN trajectory in VASP, 12 runs (64 atoms): 2,330 to 5,448 s each on 32 vCPUs (AMD EPYC, Intel Xeon).", "single points in VASP (r²SCAN, r²SCAN+rVV10, PBEsol, RPBE), 2 runs (62 to 64 atoms): 314 to 366 s each on 32 vCPUs (Intel Xeon).", "single points of a free atom or molecule in VASP, in several spin states (r²SCAN, r²SCAN+rVV10, PBEsol, RPBE) (2 atoms): 358 s on 16 vCPUs (AMD EPYC).", "r²SCAN single point in VASP, with Bader's charges by critic2 (64 atoms): 137 s on 32 vCPUs (AMD EPYC)."]}